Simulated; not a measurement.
{"formula": "Ca3BiP", "space_group": "C2/m", "property": "orbital make-up of the electronic states", "method": {"name": "r²SCAN+rVV10, with Löwdin's projections of the states", "program": "our DFT code", "known_error": "In our tests on 61 crystals, our DFT code and VASP agreed within 0.05 eV on a centre and 1 point on a share nine times in ten, but another choice of orbitals often changes a share by 10 to 60% of itself, and typically moves a centre by 0.1 eV, or by 0.3 for an early metal's d and 0.7 for a metal's p."}, "notes": ["Our DFT code projects the states on free atoms' orbitals, made orthogonal by Löwdin's method, and our own script averages over energy, so counts and shares are approximate.", "A shell's centre is the mean energy of the middle 80% of its filled states, over all its element's atoms, and its marks are the means around their 10% and 90% points. Its count includes its share of the bonds, so a formally empty shell has one too.", "Energies are from the valence-band top, and states are counted down to −17 eV. A shell may have gaps between its marks, so its centre is a mean and needn't be a level. Weight in a distant band can pull a mark far out, and the centre too.", "The shares of the highest filled and the lowest empty state are means over any states that are degenerate with them. Those within 0.3 eV can differ, since a flatter band nearby can outweigh that state.", "The rest of the states lies in shells that aren't named, such as most elements' outer s, or in no orbital, as between the atoms. Most metals' empty p shells aren't projected on, so their neighbours' counts and shares take in part of that weight.", "The empty d shell of Ca is projected on for the shares, and not for the counts.", "The d shell of Ca is wide enough to take in part of the neighbours' states, so its weight in the filled states can be too high.", "These states are calculated without spin–orbit coupling, which would split Bi 6p.", "The remaining notes are on the crystal's structure and ground state.", "Without spin–orbit coupling, the gap in r²SCAN+rVV10 of a compound of Pb, Bi or Po can be far wider than the real one, as it is in PbTe and Bi₂Te₃.", "With spin–orbit coupling a gap in r²SCAN+rVV10 is usually too narrow, so it needn't be nearer the real one than the gap without."], "caution": "The crystal's structure or ground state is in some doubt; see the notes after the results.", "structure": {"cell": {"a": 15.826, "b": 4.755, "c": 8.274, "beta": 112.78}, "sites": [["Ca", "2a", 0, 0, 0], ["Ca", "2c", 0, 0, 0.5], ["Ca", "4i", 0.2547, 0, 0.3189], ["Ca", "4i", 0.3545, 0, 0.0393], ["Bi", "4i", 0.4083, 0, 0.7053], ["P", "4i", 0.1634, 0, 0.8131]], "relaxed_in": "r²SCAN+rVV10", "starting_structure": "a calculated one from the Alexandria database"}, "values": {"filled_shells": {"Bi 6s": {"electrons_per_atom": 1.8, "centre_eV": -10.25, "lower_mark_eV": -10.5, "upper_mark_eV": -9.6}, "Bi 6p": {"electrons_per_atom": 4.9, "centre_eV": -1.66, "lower_mark_eV": -3.0, "upper_mark_eV": -0.8}, "P 3p": {"electrons_per_atom": 4.9, "centre_eV": -1.87, "lower_mark_eV": -3.0, "upper_mark_eV": -0.9}}, "shares_within_0.3_eV_of_the_valence_band_top_percent": {"Bi 6p": 41, "P 3p": 40, "Ca 3d": 16, "Bi 6s": 1, "the rest": 3}, "shares_within_0.3_eV_of_the_conduction_band_bottom_percent": {"Ca 3d": 74, "P 3p": 4, "Bi 6p": 3, "the rest": 19}, "shares_of_the_highest_filled_state_percent": {"Bi 6p": 44, "P 3p": 41, "Ca 3d": 12, "Bi 6s": 1, "the rest": 2}, "shares_of_the_lowest_empty_state_percent": {"Ca 3d": 70, "P 3p": 4, "Bi 6p": 3, "the rest": 23}}, "ground_state": {"method": "r²SCAN+rVV10", "program": "our DFT code", "energy_above_hull_meV_per_atom": 58, "magnetic_order": "none"}, "notes_on_the_results": {"notes": ["The remaining notes are on the crystal's structure and ground state.", "The crystal lies 58 meV per atom above another structure of this formula, one from OQMD in space group Pnma."]}, "run_times": {"this_property": ["Our DFT code, r²SCAN+rVV10 single point with density of states, 2 runs (10 atoms, 196 k-points, 1,152-point k-mesh for the density of states): 56 to 60 s each on 16 vCPUs (Intel Xeon).", "Of these, the runs added for the analysis of the shells (methods run: r²SCAN+rVV10) used 16 vCPU-minutes.", "Of these, the runs added for the analysis of the band edges (methods run: r²SCAN+rVV10) used 15 vCPU-minutes.", "A calculation may also rest on runs that weren't added for it."]}}